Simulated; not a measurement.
{"formula": "SrMoCoP2", "space_group": "I-4m2", "property": "relaxed structure and formation energy", "method": {"name": "r²SCAN", "program": "dft", "known_error": "On magnetic metals in our tests, it missed measured formation enthalpies by 0.08 eV per atom and volumes by 2% on average. Its competing phases and elements may have used any of our builds. Put on one zero, their energies agreed within 0.13 meV per atom in nine of ten, but about one magnetic run in fifty ended in another state."}, "notes": ["A learned potential took the relaxation's first steps, and DFT finished it. No distortion of lower symmetry was looked for, except any that an order of spins or orbitals brings, so the crystal may be unstable against one.", "The hull is built from a list of measured and predicted phases of these elements, in the same method. Most of those were relaxed by a learned potential and then loosely by DFT, which in a few left the potential's cell as it was.", "In our tests the cohesive energies of 22 transition metals missed by 0.4 eV per atom on average, and a compound carries its elements' errors in proportion.", "The states at the Fermi level are averaged over about 0.1 eV.", "Our list of phases has no other structure of this formula, so none was compared.", "r²SCAN puts the magnetic metals Cr, Fe and Co too low in energy beside many of their compounds, so one that has been made can seem unstable, most of all where that element is among its competing phases. In our tests, the formation energies of CoSb, Co₂P, Zr₂Co, HfCo₂, FeGe, FeSi and Cr₃Si lay about 0.1 to 0.2 eV per atom above measured ones, but those of Pt's alloys with Cr or Fe (CrPt₃, FePt, FePt₃ and Fe₃Pt) lay about as far below.", "r²SCAN can give a metal moments that are too large, or that the real one lacks, and can choose the wrong order."], "values": {"formation_energy_eV_per_atom": -0.766, "energy_above_hull_meV_per_atom": 78, "cohesive_energy_eV_per_atom": 4.55, "band_gap_eV": 0.0, "states_at_fermi_level_per_eV_per_atom": 0.64, "unenhanced_sommerfeld_coefficient_mJ_per_K2_per_mol_of_atoms": 1.51, "density_g_per_cm3": 5.47, "volume_Å3_per_atom": 18.5, "magnetic_order": "antiferromagnetic", "kind_of_order_is_decided_in_this_method": true, "net_moment_μB_per_formula_unit": 0.0, "dimensions_of_bonding": 3, "is_polar": false, "nearest_neighbours_Å": {"Co–P": 2.34, "Mo–P": 2.34, "Sr–P": 3.27}, "neighbours": {"Sr": "8 P at 3.27 Å [SrP₈ cube]", "Mo": "4 P at 2.34 Å and 4 Co at 2.75 Å [MoP₄ tetrahedron]", "Co": "4 P at 2.34 Å and 4 Mo at 2.75 Å [CoP₄ tetrahedron]", "P": "2 Mo at 2.34 Å, 2 Co at 2.34 Å and 4 Sr at 3.27 Å"}, "shortest_distances_of_other_pairs_Å": {"Sr–Mo": 3.62, "Sr–Co": 3.62, "Sr–Sr": 3.89, "Mo–Mo": 3.89, "Co–Co": 3.89}, "lowest_mixture_of_other_formulas": [{"formula": "MoCoP", "space_group": "Pnma", "share_of_atoms": 0.4, "formation_energy_eV_per_atom": -0.557, "structure_is_from": "the Materials Project"}, {"formula": "Sr5P4", "space_group": "Cmce", "share_of_atoms": 0.3, "formation_energy_eV_per_atom": -1.285, "structure_is_by_analogy": true}, {"formula": "SrCo2P2", "space_group": "I4/mmm", "share_of_atoms": 0.167, "formation_energy_eV_per_atom": -0.845, "structure_is_from": "the Materials Project"}, {"formula": "MoP", "space_group": "P-6m2", "share_of_atoms": 0.133, "formation_energy_eV_per_atom": -0.709, "structure_is_from": "the Materials Project"}], "energy_above_that_mixture_meV_per_atom": 78}, "structure": {"cell": {"a": 3.89, "c": 12.224}, "sites": [["Sr", "2a", 0, 0, 0], ["Mo", "2c", 0, 0.5, 0.25], ["Co", "2d", 0, 0.5, 0.75], ["P", "4e", 0, 0, 0.3559]], "relaxed_in": "r²SCAN", "before_relaxation": {"source": "a calculated one from the Alexandria database", "space_group": "I-4m2", "cell": {"a": 3.963, "c": 11.779}, "sites": [["Sr", "2a", 0, 0, 0], ["Mo", "2c", 0, 0.5, 0.25], ["Co", "2d", 0, 0.5, 0.75], ["P", "4e", 0, 0, 0.3547]]}}, "notes_on_the_results": {"notes": ["Through its 8 P, Sr shares faces with 4 Sr, edges with 4 Sr, 4 Mo and 4 Co, and corners with 8 Mo and 8 Co. Through its 4 P, Mo shares edges with 4 Sr and 4 Co, and corners with 8 Sr and 4 Mo (Mo–P–Mo 113°). Through its 4 P, Co shares edges with 4 Sr and 4 Mo, and corners with 8 Sr and 4 Co (Co–P–Co 113°).", "The formation energy is relative to fcc Sr (ferromagnetic in r²SCAN, unlike the real metal; the moments lower that metal by about 8 meV per Sr atom), bcc Mo, ferromagnetic fcc Co (lower in r²SCAN than its usual form) and black P (measured enthalpies usually start from red P or else from white P, which lies higher)."]}, "run_times": {"relaxation_and_ground_state": ["The learned potential PET-OMat, first guess at the structure, which DFT may not use (5 atoms): 7 s on 4 vCPUs (AMD EPYC).", "r²SCAN single point, 9 runs: from 11 s (5 atoms, 512 k-points, light settings) to 61 s (10 atoms, 256 k-points, spin-polarised, light settings) on 4 vCPUs (Intel Xeon), summing to 3.7 min.", "r²SCAN single point, 2 runs (10 atoms, spin-polarised): 14 s (512 k-points) and 18 s (288 k-points, light settings) on 16 vCPUs (AMD EPYC).", "r²SCAN relaxation, 2 runs (5 atoms, 400 k-points, 6 steps): 13 s and 19 s (spin-polarised) on 4 vCPUs.", "r²SCAN relaxation, 3 runs (10 atoms, spin-polarised): from 21 s (512 k-points, 5 steps) to 41 s (225 k-points, 8 steps) on 16 vCPUs (AMD EPYC), summing to 97 s.", "r²SCAN single point with band energies (10 atoms, 512 k-points, bands at 207 k-points, spin-polarised): 41 s on 16 vCPUs (AMD EPYC).", "Together these used 63 vCPU-minutes."]}}